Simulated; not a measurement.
{"formula": "C22H36CdN6O10S4", "space_group": "P-1", "property": "refractive index and optical absorption", "method": {"name": "r²SCAN+rVV10 by independent particles, moved to HSE06's gap, without excitons, local fields, phonons or spin–orbit coupling", "program": "dft", "known_error": "In our tests on three crystals of molecules or rare-gas atoms the refractive index was 6 to 9% too high, partly because their relaxed cells are denser than the measured ones."}, "notes": ["Local fields, which are strong in a molecule or a molecular ion, would lower the index most along its bonds, and can halve the birefringence, though they hardly changed a carbonate's.", "The onsets rest on HSE06's gap, which is too narrow in such crystals, and leave out excitons, which lower a real edge and so take back much of that error, or reverse it. In our two tests, that gap lay 0.3 and 0.4 eV above the measured edge of absorption.", "Coordinates of k are in the reciprocal axes of the conventional cell.", "The remaining notes are on the crystal's structure and ground state.", "In a crystal of molecules, the gap in r²SCAN+rVV10 was typically 35 to 45% narrower than by G₀W₀ in our tests."], "structure": {"cell": {"a": 8.347, "b": 9.334, "c": 10.503, "alpha": 97.54, "beta": 111.92, "gamma": 101.89}, "sites": [["N", "2i", 0.1324, 0.7726, 0.8329], ["N", "2i", 0.2498, 0.7268, 0.3545], ["N", "2i", 0.2712, 0.3142, 0.8636], ["H", "2i", 0.0179, 0.4478, 0.8634], ["H", "2i", 0.0594, 0.6673, 0.038], ["H", "2i", 0.0829, 0.3648, 0.6872], ["H", "2i", 0.0966, 0.0994, 0.6237], ["H", "2i", 0.132, 0.4823, 0.4544], ["H", "2i", 0.1571, 0.2094, 0.5137], ["H", "2i", 0.1801, 0.5019, 0.2386], ["H", "2i", 0.2182, 0.7235, 0.6031], ["H", "2i", 0.3102, 0.433, 0.7185], ["H", "2i", 0.305, 0.4008, 0.4483], ["H", "2i", 0.3296, 0.0453, 0.8091], ["H", "2i", 0.3368, 0.9282, 0.5069], ["H", "2i", 0.411, 0.5904, 0.3391], ["H", "2i", 0.4509, 0.8093, 0.7102], ["H", "2i", 0.4441, 0.8819, 0.17], ["H", "2i", 0.4901, 0.265, 0.0136], ["H", "2i", 0.4579, 0.6218, 0.097], ["H", "2i", 0.5086, 0.8456, 0.5013], ["Cd", "1a", 0, 0, 0], ["C", "2i", 0.0073, 0.6659, 0.1192], ["C", "2i", 0.146, 0.7783, 0.2515], ["C", "2i", 0.1736, 0.3018, 0.9379], ["C", "2i", 0.1967, 0.1947, 0.6214], ["C", "2i", 0.2102, 0.3372, 0.7194], ["C", "2i", 0.2689, 0.5062, 0.4587], ["C", "2i", 0.2769, 0.5761, 0.3381], ["C", "2i", 0.3541, 0.7414, 0.6065], ["C", "2i", 0.3715, 0.8226, 0.4941], ["C", "2i", 0.426, 0.1413, 0.8033], ["C", "2i", 0.4458, 0.2812, 0.9067], ["O", "2i", 0.0469, 0.8029, 0.7201], ["O", "2i", 0.1592, 0.6461, 0.8373], ["O", "2i", 0.1962, 0.8719, 0.9484], ["O", "2i", 0.3662, 0.1633, 0.6632], ["O", "2i", 0.3944, 0.601, 0.5905], ["S", "2i", 0.1589, 0.9628, 0.2635], ["S", "2i", 0.2492, 0.2618, 0.0997]], "relaxed_in": "r²SCAN+rVV10", "starting_structure": "a measured one from the Crystallography Open Database"}, "values": {"refractive_index_at_long_wavelengths": 1.78, "electronic_permittivity": 3.17, "refractive_index_at_589_nm": 1.83, "refractive_index_at_589_nm_by_polarisation": {"at 27° from a": 1.71, "at 47° from b": 1.79, "at 41° from c": 1.98}, "birefringence_at_long_wavelengths": 0.222, "birefringence_at_589_nm": 0.271, "abbe_number": 20, "onset_of_direct_absorption_at_1_per_μm_eV": 3.75, "onset_above_band_gap_eV": 0.05, "onset_of_direct_absorption_at_10_per_μm_eV": 3.79, "direct_absorption_at_589_nm_per_μm": 0, "efficiency_of_an_ideal_solar_cell_0.5_μm_thick_by_direct_absorption_percent": 0.4}, "ground_state": {"method": "r²SCAN+rVV10", "program": "dft", "energy_above_hull_meV_per_atom": 323, "magnetic_order": "none"}, "notes_on_the_results": {"notes": ["Every transition is moved up by 0.83 eV, which makes the least direct gap 3.75 eV, as in HSE06. The band gap in HSE06 is 3.70 eV, and without phonons nothing is absorbed between the two.", "The transition across r²SCAN+rVV10's least direct gap, at the zone-boundary point k = (0.5, 0, −0.5), is weak: its Kane energy 2|p|²/m is 0.36 eV, as a mean over polarisations. The first transition at that point whose mean Kane energy is 1 eV or more lies 1.54 eV higher. But absorption is strong just above that gap, so the transition across the least direct gap doesn't describe the edge.", "Some polarisation reaches 1 per μm at 3.75 eV, and at 4.12 eV all of them do, a spread of 0.37 eV. The first polarisation lies at 30° from c and the last at 51° from a, 89° apart.", "Up to 11 eV, the mean ε₂, smoothed by 0.1 eV, has peaks of 1.7 at 4.0 eV, 2.0 at 4.7 eV, 0.94 at 5.8 eV and 3.0 at 6.5 eV."]}, "run_times": {"this_property": ["HSE06 single point with band energies (79 atoms, 12 k-points, bands at 6 k-points): 73 s on 32 vCPUs (Intel Xeon).", "r²SCAN+rVV10 single point with independent-particle optics (79 atoms, 36 k-points, 310 bands, k·p interpolation between the k-points): 2.5 min on 16 vCPUs (Intel Xeon).", "r²SCAN+rVV10 single point with independent-particle optics (79 atoms, 36 k-points, 1 k-point for the optics, 108 empty bands): 43 s on 16 vCPUs (AMD EPYC).", "Together these used 90 vCPU-minutes."]}}